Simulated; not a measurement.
{"formula": "C16H16N2O3", "space_group": "P-1", "property": "effective masses", "method": {"name": "r²SCAN+rVV10 without spin–orbit coupling or phonons, as the bare bands' conductivity masses, averaged over each edge's carriers at 300 K", "program": "The DFT code and BoltzTraP2 26.3.1"}, "notes": ["A carrier's mass is the harmonic mean over directions.", "The distance to the next band is the least at one k-point, among the states within 0.1 eV of the edge.", "A density-of-states mass gives the effective density of states at 300 K, and can lie under the conductivity mass where a band isn't parabolic.", "Values are capped at 50 mₑ. A heavier mass is only rough, and the interpolation's noise can make it far too light.", "Coordinates of k are in the reciprocal axes of the conventional cell.", "The remaining notes are on the crystal's structure and ground state.", "In a crystal of molecules, the gap in r²SCAN+rVV10 was typically 35 to 45% narrower than by G₀W₀ in our tests."], "values": {"electron_mass_mₑ": 5.8, "electron_masses_by_direction_mₑ": {"at 14° from the normal to the bc plane": 3.1, "at 15° from c": 6.0, "at 8° from the normal to the ac plane": 43}, "electron_density_of_states_mass_mₑ": 6.8, "effective_density_of_conduction_states_at_300_K_per_cm3": 4.5e+20, "conduction_bottom_at": "near k = (0.45, 0.15, 0.51)", "distance_to_the_next_conduction_band_eV": 0.04, "hole_mass_mₑ": 8.1, "hole_masses_by_direction_mₑ": {"at 7° from a": 5.1, "at 5° from b": 6.3, "at 2° from the normal to the ab plane": "over 50"}, "hole_density_of_states_mass_mₑ": 6.0, "effective_density_of_valence_states_at_300_K_per_cm3": 3.7e+20, "valence_top_at": "zone-boundary point k = (0.5, 0.5, 0.5)", "distance_to_the_next_valence_band_eV": 0.04}, "structure": {"cell": {"a": 7.828, "b": 8.142, "c": 10.662, "alpha": 77.32, "beta": 73.07, "gamma": 78.93}, "sites": [["C", "2i", 0.0289, 0.1647, 0.0712], ["C", "2i", 0.0866, 0.5266, 0.2187], ["C", "2i", 0.0878, 0.2596, 0.5509], ["C", "2i", 0.095, 0.3868, 0.748], ["C", "2i", 0.1288, 0.3813, 0.1544], ["C", "2i", 0.1426, 0.2496, 0.6666], ["C", "2i", 0.1464, 0.1309, 0.4763], ["C", "2i", 0.1904, 0.0491, 0.106], ["C", "2i", 0.2321, 0.5864, 0.2399], ["C", "2i", 0.2584, 0.1058, 0.7039], ["C", "2i", 0.2557, 0.9844, 0.5187], ["C", "2i", 0.3116, 0.9721, 0.6338], ["C", "2i", 0.3484, 0.1486, 0.0651], ["C", "2i", 0.3902, 0.7023, 0.4974], ["C", "2i", 0.4055, 0.5101, 0.2057], ["C", "2i", 0.4495, 0.3625, 0.1455], ["H", "2i", -0.0003, 0.3698, 0.5173], ["H", "2i", 0.0491, 0.1957, 0.9633], ["H", "2i", 0.0948, 0.8923, 0.8865], ["H", "2i", 0.1221, 0.6087, 0.8567], ["H", "2i", 0.1038, 0.1395, 0.3868], ["H", "2i", 0.1598, 0.0003, 0.2132], ["H", "2i", 0.2039, 0.7011, 0.2823], ["H", "2i", 0.2263, 0.9398, 0.0549], ["H", "2i", 0.3065, 0.0978, 0.791], ["H", "2i", 0.3083, 0.6502, 0.595], ["H", "2i", 0.3948, 0.8603, 0.6701], ["H", "2i", 0.3909, 0.1873, 0.9568], ["H", "2i", 0.4079, 0.618, 0.4271], ["H", "2i", 0.4644, 0.0761, 0.0976], ["H", "2i", 0.5168, 0.5595, 0.2185], ["H", "2i", 0.522, 0.7166, 0.506], ["O", "2i", 0.2177, 0.4182, 0.7891], ["O", "2i", 0.3007, 0.8608, 0.4438], ["O", "2i", 0.3972, 0.7147, 0.8898], ["N", "2i", -0.0022, 0.6803, 0.8752], ["N", "2i", 0.3027, 0.3022, 0.1253]], "relaxed_in": "r²SCAN+rVV10", "starting_structure": "a measured one from the Crystallography Open Database"}, "ground_state": {"method": "r²SCAN+rVV10", "program": "dft", "energy_above_hull_meV_per_atom": 184, "magnetic_order": "none"}, "notes_on_the_results": {"notes": ["The conduction band comes within 0.02 eV of its bottom at the zone-boundary point k = (0.5, 0.5, 0.5) too.", "Holes, whose edge lies at the zone-boundary point k = (0.5, 0.5, 0.5): 5.13 mₑ at 7° from a, 6.30 at 5° from b and 64 at 2° from the normal to the ab plane, with a harmonic mean of 8.12. Their density-of-states mass, with all bands and valleys, is 5.98 mₑ. At the edge's own wavevector, the next band lies 0.15 eV lower. Among the states within 0.1 eV of the edge, that vertical distance falls to about 0.04 eV.", "The remaining notes are on the crystal's structure and ground state.", "Its volume ends 7% smaller than in the measured structure from which it began. The calculation leaves out thermal and zero-point expansion."], "on_the_method": {"known_error": "We have no test on crystals of molecules or on bands as narrow as its electrons' and holes', whose masses depend strongly on the functional, and whose real carriers often hop as small polarons."}}, "run_times": {"this_property": ["r²SCAN+rVV10 single point with band energies, 6 runs (74 atoms, 18 k-points): from 11 s (bands at 1 k-point) to 78 s (bands at 320 k-points) on 16 vCPUs (Intel Xeon), summing to 4.5 min.", "BoltzTraP2, band interpolation and Boltzmann transport (74 atoms, 4 bands, 354 irreducible k-points): 5 s on 4 vCPUs (AMD EPYC).", "Together these used 72 vCPU-minutes."]}}